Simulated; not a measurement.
{"formula": "CoNbO4", "space_group": "C2/m", "property": "spin–orbit splittings at the band edges", "method": {"name": "r²SCAN with spin–orbit coupling", "program": "dft", "known_error": "In our tests on 11 semiconductors with no atom heavier than tellurium, r²SCAN's split-off energies were typically 5% under the measured ones (in Carrier and Wei, arXiv:cond-mat/0403409), while its gaps are usually too narrow, and its spin splittings have had only one test against measurement (Sakano et al., arXiv:1205.3005)."}, "notes": ["The bands, and so the gap, were made self-consistent with spin–orbit coupling, with no atom moved.", "The crystal has an inversion, which with time reversal keeps every level twofold, so no band's spins are split.", "Coordinates of k are in the reciprocal axes of the conventional cell.", "The remaining notes are on the crystal's structure and ground state.", "In a compound of low-spin Fe, Co or Ni without moments, the gap in r²SCAN+U can be too wide as well as too narrow."], "structure": {"cell": {"a": 12.075, "b": 3.803, "c": 6.455, "beta": 107.85}, "sites": [["Co", "4i", 0.2052, 0, 0.3283], ["Nb", "4i", 0.1049, 0, 0.7365], ["O", "4i", 0.0569, 0, 0.3625], ["O", "4i", 0.1438, 0, 0.026], ["O", "4i", 0.2639, 0, 0.6396], ["O", "4i", 0.3587, 0, 0.3024]], "relaxed_in": "r²SCAN+U (U = 2.3 eV on Co)", "starting_structure": "a measured one from the Crystallography Open Database"}, "values": {"r²SCAN_gap_without_the_coupling_eV": 1.17, "r²SCAN_gap_with_the_coupling_eV": 1.17, "valence_top_at": "zone-boundary point k = (0, 0, 0.5)", "conduction_bottom_at": "zone-boundary point k = (0, 0, 0.5)", "valence_spin_splitting_meV": 0, "valence_spin_splitting_coefficient_α_eV_Å": 0, "conduction_spin_splitting_meV": 0, "conduction_spin_splitting_coefficient_α_eV_Å": 0}, "ground_state": {"method": "r²SCAN+U", "program": "dft", "energy_above_hull_meV_per_atom": 48, "magnetic_order": "none"}, "notes_on_the_results": {"notes": ["Without the coupling, neither edge is a threefold level that lies clear of the other bands, so no split-off energy is given."]}, "run_times": {"this_property": ["r²SCAN single point, 2 runs (12 atoms): 13 s (72 k-points) and 37 s (270 k-points) on 4 vCPUs (Intel Xeon).", "r²SCAN single point with band energies (12 atoms, 72 k-points, bands at 142 k-points): 4 s on 16 vCPUs (AMD EPYC).", "r²SCAN single point with band energies, 2 runs (12 atoms, 72 k-points): 13 s (bands at 28 k-points) and 44 s (bands at 22 k-points) on 4 vCPUs (Intel Xeon).", "r²SCAN+SOC single point with band energies (12 atoms, 72 k-points, with a search for the band edges): 87 s on 16 vCPUs (AMD EPYC).", "Together these used 31 vCPU-minutes."]}}